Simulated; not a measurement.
{"formula": "Cr3FeCo4", "space_group": "I4/mmm", "property": "magnetic ground state among collinear orders", "method": {"name": "r²SCAN", "program": "dft", "known_error": "On metals of V to Ni other than oxides and halides in our tests, it told rightly whether a magnet has a net moment or is an antiferromagnet in 82 of 96, made strong magnets' net moments 14% too large on average, and gave moments to 13 of 22 that have no magnetic order. Its competing phases and elements may have used any of our builds. Put on one zero, their energies agreed within 0.13 meV per atom in nine of ten, but about one magnetic run in fifty ended in another state."}, "notes": ["The moments are spins alone, and a site's is that within a sphere whose radius is about 0.4 of its atom's shortest bond.", "A label such as Cr1 counts that element's sites, in the structure's order.", "r²SCAN puts the magnetic metals Cr, Fe and Co too low in energy beside many of their compounds, so one that has been made can seem unstable, most of all where that element is among its competing phases.", "Plain r²SCAN's moments in the antiferromagnetic metals that we tested were about right where the measured ones are large, but 1 to 2 μB too high where those are about 2 μB or less. Plain r²SCAN also gives moments, small or large, to many metals that have no magnetic order.", "r²SCAN's large moments on Cr made several metals' volumes over 5% too large in our tests."], "caution": "Some of these results are doubtful; see the notes after them.", "structure": {"cell": {"a": 3.512, "c": 15.213}, "sites": [["Cr", "2a", 0, 0, 0], ["Cr", "4e", 0, 0, 0.2538], ["Fe", "2b", 0, 0, 0.5], ["Co", "8g", 0, 0.5, 0.1214]], "relaxed_in": "r²SCAN", "starting_structure": "a calculated one from the Alexandria database"}, "values": {"magnetic_order": "antiferromagnetic", "kind_of_order_is_decided_in_this_method": true, "net_moment_μB_per_formula_unit": 0.0, "site_moments_μB": {"Cr1": [2.91, -2.91], "Cr2": [2.59, -2.59], "Fe": [2.72, -2.72], "Co": [1.53, -1.53]}, "list_of_orders": [{"order": "the ground state's order (spins opposed in all of the Cr1–Fe pairs at 2.48 Å, all of the Cr2–Cr2 pairs at 2.49 Å, all of the Co–Cr1 pairs at 2.55 Å and none of the Co–Cr2 pairs at 2.59 Å)", "energy_meV_per_magnetic_atom": -138}, {"order": "spins opposed in all of the Cr1–Fe pairs at 2.48 Å, all of the Cr2–Cr2 pairs at 2.49 Å, all of the Co–Cr1 pairs at 2.55 Å and all of the Co–Cr2 pairs at 2.59 Å", "energy_meV_per_magnetic_atom": -55}, {"order": "spins opposed in all of the Cr1–Fe pairs at 2.48 Å, none of the Cr2–Cr2 pairs at 2.49 Å, all of the Co–Cr1 pairs at 2.55 Å and none of the Co–Cr2 pairs at 2.59 Å (0.3 to 2.8 μB on Cr)", "energy_meV_per_magnetic_atom": 0}]}, "ground_state": {"method": "r²SCAN", "program": "dft", "energy_above_hull_meV_per_atom": 191}, "notes_on_the_results": {"notes": ["By their coarse meshes of k-points, the list's energies can be several meV off.", "Spins are opposed in all of the Cr1–Fe pairs at 2.48 Å and in all of the Cr2–Cr2 pairs at 2.49 Å.", "This is the lowest state found from 75 collinear starts. The list's distances and energies, per Cr or Fe or Co atom, are from rougher runs with fewer k-points, on one structure close to the final one. With the two compared states relaxed and with the full k-points, this state lies 111 meV per Cr or Fe or Co atom below the state that parallel spins led to. Some spins of a parallel start turned over by themselves, so there is no relaxed parallel state to compare with. The list leaves out further states, from +112 up."]}}